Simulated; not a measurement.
{"formula": "MgHfO3", "space_group": "R-3", "property": "Seebeck coefficient against doping and temperature", "of": {"carriers": "electrons"}, "method": {"name": "Boltzmann equation at a constant relaxation time, on HSE06's bands with spin–orbit coupling, as our own script fitted them to its levels and r²SCAN's", "program": "The DFT code and BoltzTraP2 26.3.1", "known_error": "In our only tests with gaps over 1 eV in r²SCAN, on three oxides and TiCoSb, whose gaps reach 2.2 eV, it fell short of all 14 measured coefficients, typically by a third."}, "notes": ["BoltzTraP2 interpolated the bands from 283 k-points that symmetry leaves distinct, and misses further points near the edges by about 2 meV.", "Each mass is that of one parabolic band with as many electrons and the same conductivity or Seebeck coefficient.", "The values without an axis are for grains of all orientations side by side.", "While one sign of carrier conducts, the coefficient depends on how the relaxation time changes with energy, and not on its length. The second set of values has scattering in proportion to the density of states, which in doped crystals missed measurements by more, nearly always falling short, and sometimes had the wrong sign.", "Doping only moves the Fermi level in the static crystal's bands, which is crude at 10²¹ per cm³. Phonon drag and polarons are left out, and whether the crystal can be so doped or so heated isn't calculated.", "The remaining notes are on the crystal's structure and ground state.", "The gap in r²SCAN is typically 20 to 30% too narrow, by our tests."], "caution": "Some of these results are doubtful; see the notes after them.", "structure": {"cell": {"a": 5.303, "c": 14.121}, "sites": [["Mg", "6c", 0, 0, 0.145], ["Hf", "6c", 0, 0, 0.3564], ["O", "18f", 0.0057, 0.3028, 0.2513]], "relaxed_in": "r²SCAN", "starting_structure": "a calculated one from the Alexandria database"}, "values": {"net_doping_per_cm3": [1e+18, 1e+19, 1e+20, 1e+21], "seebeck_coefficient_microvolt_per_K": {"300 K": [-776, -577, -379, -182], "600 K": [-820, -622, -423, -223], "900 K": [-840, -642, -444, -243]}, "seebeck_coefficient_with_scattering_by_density_of_states_microvolt_per_K": {"300 K": [-762, -564, -367, -186], "600 K": [-830, -632, -434, -236], "900 K": [-854, -656, -457, -257]}, "seebeck_coefficient_by_axis_microvolt_per_K": {"a": {"300 K": [-778, -580, -382, -184], "600 K": [-821, -622, -424, -223], "900 K": [-839, -641, -442, -241]}, "c": {"300 K": [-760, -562, -364, -171], "600 K": [-818, -619, -421, -223], "900 K": [-850, -652, -454, -255]}}, "conductivity_over_relaxation_time_1e18_per_ohm_m_s": {"300 K": [0.011, 0.11, 1.1, 11], "600 K": [0.01, 0.1, 1.0, 9.7], "900 K": [0.0089, 0.089, 0.89, 8.6]}, "conductivity_over_relaxation_time_by_axis_1e18_per_ohm_m_s": {"a": {"300 K": [0.015, 0.15, 1.5, 14], "600 K": [0.013, 0.13, 1.3, 13], "900 K": [0.012, 0.12, 1.1, 11]}, "c": {"300 K": [0.005, 0.05, 0.5, 4.5], "600 K": [0.0041, 0.04, 0.4, 3.9], "900 K": [0.0037, 0.037, 0.36, 3.5]}}, "fermi_level_above_the_conduction_band_bottom_eV": {"300 K": [-0.18, -0.12, -0.06, 0.01], "600 K": [-0.4, -0.28, -0.16, -0.03], "900 K": [-0.63, -0.45, -0.27, -0.08]}, "conductivity_mass_in_electron_masses": {"300 K": [2.5, 2.5, 2.5, 2.6], "600 K": [2.8, 2.8, 2.8, 2.9], "900 K": [3.2, 3.2, 3.2, 3.3]}, "seebeck_mass_in_electron_masses": {"300 K": [8.9, 8.9, 8.8, 8.2], "600 K": [6.3, 6.3, 6.2, 5.8], "900 K": [4.9, 4.9, 4.9, 4.6]}, "highest_power_factor_over_relaxation_time_1e10_W_per_m_K2_s": {"300 K": 37, "600 K": 48, "900 K": 51}, "doping_at_that_power_factor_per_cm3": {"300 K": 1e+21, "600 K": 1e+21, "900 K": 1e+21}, "seebeck_coefficient_at_that_power_factor_microvolt_per_K": {"300 K": -182, "600 K": -223, "900 K": -243}, "gap_of_these_bands_eV": 6.74}, "ground_state": {"method": "r²SCAN", "program": "dft", "energy_above_hull_meV_per_atom": 56, "magnetic_order": "none"}, "notes_on_the_results": {"notes": ["The bands are r²SCAN's, corrected by a fit to HSE06's own levels at 40 k-points. Near the edges the fit misses a point that is left out of it by about 3 meV, on average.", "The bands have a gap of 6.74 eV, against a gap of 5.61 eV in r²SCAN with spin–orbit coupling.", "Within 0.3 eV of their bottom, the conduction bands have minima at a point near k = (0.19, 0.36, 0.55) (6 valleys) and at Γ (one valley, 0.05 eV higher). Here k is in the reciprocal axes of the conventional cell. Valleys with a barrier of under 15 meV between them count as one.", "The highest power factor is sought among the dopings of 10¹⁷ to 10²¹ per cm³ that give the coefficient the carriers' own sign, and leave the Fermi level within 0.5 eV of the gap. At 300, 600 and 900 K it is still rising at one of those limits.", "The remaining notes are on the crystal's structure and ground state.", "Another structure of this formula, one from Alexandria in space group R3c, lies 24 meV per atom below the crystal."]}, "run_times": {"this_property": ["r²SCAN+SOC single point with band energies, 5 runs (10 atoms, 98 k-points): from 7 s (bands at 10 k-points) to 21 s (bands at 126 k-points) on 16 vCPUs (AMD EPYC), summing to 65 s.", "r²SCAN+SOC single point with band energies (10 atoms, 98 k-points, bands at 3 k-points): 13 s on 4 vCPUs (AMD EPYC).", "Gaussian-process model of a hybrid's correction to the bands, 3 runs: 2 s each on 4 vCPUs (AMD EPYC), summing to 6 s.", "HSE06+SOC single point with band energies, 2 runs (10 atoms, 50 k-points, light settings): 68 s (bands at 12 k-points) and 94 s (bands at 18 k-points) on 16 vCPUs (AMD EPYC).", "BoltzTraP2, band interpolation and Boltzmann transport (10 atoms, 11 bands, 283 irreducible k-points): 11 s on 4 vCPUs (AMD EPYC).", "BoltzTraP2, band interpolation and search for valleys (10 atoms, 11 bands, 283 irreducible k-points): 5 s on 4 vCPUs (AMD EPYC).", "Together these used 63 vCPU-minutes."]}}